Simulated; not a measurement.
{"formula": "SrCaZn2", "space_group": "Pmc2_1", "property": "Bader charges", "method": {"name": "r²SCAN, with Bader's analysis of the density", "program": "our DFT code", "known_error": "In our tests on over 100 crystals, our DFT code's and VASP's mean charges of an element differed by 0.01 e in the median, and by about 0.3 e at most, in perchlorates, where our DFT code's match a calculation with all the electrons."}, "notes": ["A Bader charge is not an oxidation state: in a salt it's usually smaller, and in an alloy it also counts how the atoms share the space.", "Our own script averages the atoms' charges, and gives any maximum of the density on a bond between two like atoms of a non-metal or metalloid to those atoms.", "Electrons between the atoms, as in an electride, count as an atom's unless the density has a maximum there."], "caution": "The crystal's structure or ground state is in some doubt; see the notes after the results.", "values": {"mean_charges_e": {"Sr": 1.26, "Ca": 1.3, "Zn": -1.28}, "mean_basin_volumes_Å3": {"Sr": 23.4, "Ca": 18.4, "Zn": 37.1}}, "structure": {"cell": {"a": 4.431, "b": 6.145, "c": 8.518}, "sites": [["Sr", "2a", 0, 0.137, 0], ["Ca", "2b", 0.5, 0.3647, 0.3582], ["Zn", "2a", 0, 0.3592, 0.6488], ["Zn", "2b", 0.5, 0.1681, 0.7001]], "relaxed_in": "r²SCAN", "starting_structure": "a calculated one from the Materials Project"}, "ground_state": {"method": "r²SCAN", "program": "our DFT code", "energy_above_hull_meV_per_atom": 20, "magnetic_order": "none"}, "notes_on_the_results": {"notes": ["The remaining notes are on the crystal's structure and ground state.", "Learned potentials relaxed some other structures of this formula and put them higher, and DFT didn't calculate them, so one may still be lower."]}, "run_times": {"this_property": ["Our DFT code, r²SCAN single point with Bader charges (8 atoms, 384 k-points): 33 s on 4 vCPUs (AMD EPYC)."]}}